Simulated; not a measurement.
{"formula": "Ba3RhC4", "space_group": "C2/m", "property": "electric field gradients and quadrupole couplings", "method": {"name": "r²SCAN", "program": "dft", "known_error": "In our tests on 74 crystals, 83 quadrupole couplings of various elements lay typically 10% from the measured ones, and within 25% four times in five, though small ones can be far off."}, "notes": ["The gradients are for atoms at rest. Vzz is the tensor's principal value of largest size. A coupling is the size of eQVzz/h, for the isotope's tabulated quadrupole moment Q (Stone, IAEA, INDC(NDS)-0833, 2021). A site's number counts its element's sites in the structure's order."], "caution": "Some of these results are doubtful; see the notes after them.", "values": {"sites": {"Ba1": {"Vzz_1e21_V_per_m2": 25.9, "asymmetry": 0.19, "Vzz_axis": "at 75° to its shortest bond (to C)", "isotope": "137Ba", "quadrupole_coupling_size_MHz": 148, "highest_NQR_line_MHz": 74.2}, "Ba2": {"Vzz_1e21_V_per_m2": -8.27, "asymmetry": 0.72, "Vzz_axis": "at 47° to its shortest bond (to C)", "isotope": "137Ba", "quadrupole_coupling_size_MHz": 47.2, "highest_NQR_line_MHz": 25.5}, "Rh": {"Vzz_1e21_V_per_m2": -24.5, "asymmetry": 0.14}, "C1": {"Vzz_1e21_V_per_m2": -5.13, "asymmetry": 0.04}, "C2": {"Vzz_1e21_V_per_m2": -5.39, "asymmetry": 0.04}}}, "structure": {"cell": {"a": 17.354, "b": 4.132, "c": 4.937, "beta": 99.87}, "sites": [["Ba", "2a", 0, 0, 0], ["Ba", "4i", 0.1702, 0, 0.7101], ["Rh", "2d", 0, 0.5, 0.5], ["C", "4i", 0.3417, 0, 0.776], ["C", "4i", 0.4033, 0, 0.6631]], "relaxed_in": "r²SCAN", "starting_structure": "a calculated one from the Open Quantum Materials Database"}, "ground_state": {"method": "r²SCAN", "program": "dft", "energy_above_hull_meV_per_atom": 0, "magnetic_order": "none"}, "notes_on_the_results": {"notes": ["At Rh, C1 and C2, a coarser mesh of k-points may change the gradient by up to a quarter, or by 0.04 × 10²¹ V/m² where it is small."]}, "run_times": {"this_property": ["r²SCAN single point with electric field gradients, 2 runs (8 atoms): 13 s (1,188 k-points) and 16 s (2,240 k-points) on 16 vCPUs (AMD EPYC)."]}}